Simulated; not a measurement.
{"formula": "Tl2SnAs2Se6", "space_group": "P-3", "property": "spin–orbit splittings at the band edges", "method": {"name": "r²SCAN with spin–orbit coupling", "program": "dft", "known_error": "In our tests on 11 semiconductors with no atom heavier than tellurium, r²SCAN's split-off energies were typically 5% under the measured ones (in Carrier and Wei, arXiv:cond-mat/0403409), while its gaps are usually too narrow, and its spin splittings have had only one test against measurement (Sakano et al., arXiv:1205.3005)."}, "notes": ["The bands, and so the gap, were made self-consistent with spin–orbit coupling, with no atom moved.", "The crystal has an inversion, which with time reversal keeps every level twofold, so no band's spins are split.", "Coordinates of k are in the reciprocal axes of the conventional cell.", "The remaining notes are on the crystal's structure and ground state.", "Without spin–orbit coupling, a narrow gap in r²SCAN+rVV10 of a compound of Sb, Te, Hg or Tl can be too wide as well as too narrow."], "structure": {"cell": {"a": 7.017, "c": 7.291}, "sites": [["Tl", "2d", "1/3", "2/3", 0.3828], ["Sn", "1a", 0, 0, 0], ["As", "2d", "1/3", "2/3", 0.9262], ["Se", "6g", 0.1054, 0.333, 0.7605]], "relaxed_in": "r²SCAN+rVV10", "starting_structure": "a calculated one, made by putting other elements into a structure from the Materials Project or the Crystallography Open Database and relaxing it with the learned potential PET-OMat"}, "values": {"r²SCAN_gap_without_the_coupling_eV": 0.82, "r²SCAN_gap_with_the_coupling_eV": 0.81, "valence_top_at": "near k = (0.13, 0.12, 0.29)", "conduction_bottom_at": "A", "valence_spin_splitting_meV": 0, "valence_spin_splitting_coefficient_α_eV_Å": 0, "conduction_spin_splitting_meV": 0, "conduction_spin_splitting_coefficient_α_eV_Å": 0}, "measured": ["Measured: band gap 1.08 eV (powder, diffuse reflectance)."], "ground_state": {"method": "r²SCAN+rVV10", "program": "dft", "energy_above_hull_meV_per_atom": 0, "magnetic_order": "none"}, "notes_on_the_results": {"notes": ["Without the coupling, neither edge is a threefold level that lies clear of the other bands, so no split-off energy is given."]}, "run_times": {"this_property": ["r²SCAN single point, 2 runs (11 atoms): 12 s (4×4×4 k-mesh) and 19 s (135 k-points) on 4 vCPUs (Intel Xeon).", "r²SCAN single point with band energies (11 atoms, 81 k-points, bands at 106 k-points): 12 s on 16 vCPUs (Intel Xeon).", "r²SCAN single point with band energies, 3 runs (11 atoms, 81 k-points): from 17 s (bands at 15 k-points) to 25 s (bands at 19 k-points) on 4 vCPUs (Intel Xeon), summing to 63 s.", "r²SCAN+SOC single point with band energies (11 atoms, 4×4×4 k-mesh, with a search for the band edges over many further k-points): 19 s on 16 vCPUs (Intel Xeon).", "Together these used 15 vCPU-minutes."]}}